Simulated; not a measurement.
{"material": "amorphous SiO₂/largely crystalline HfO₂ with an oxide layer of 50% Al and 50% Eu", "family": "dipole layers between amorphous silica and largely crystalline hafnia", "design": {"dopant": "Eu", "codopant": "Al", "share": 50}, "added_cations_1e14_per_cm2": {"Al": 3.63, "Eu": 3.63}, "method": "Learned potentials made this structure. NEP89 quenched the two films, and PET-MAD relaxed them, and then, with every mass set to 25 u, melted the middle of the stack at 5000 K, held it at 3200 K for 4.5 ps, cooled it to 1400 K in 9 ps and then to 100 K, and relaxed it. r²SCAN in VASP at 420 eV (PAW, Γ point, dipole correction) then relaxed it for up to 12 steps, towards 0.12 eV/Å. Atoms tagged 0 stayed where the potentials put them, and those tagged 2 moved as one body. A threshold shift is the vacuum step of a blank, which is the same stack with a layer of HfO₂, less this stack's. The learned potential is poor for open 4f shells, so it melted Y in place of Eu, and only the DFT relaxation tells the two apart. There Eu is trivalent, with its 4f electrons held in the core, so their levels are left out of the gap. Our DFT code has no PAW file of Eu, Gd or Yb with 4f in the core, so VASP calculated these cells. The undoped ones are our DFT code's.", "check_against_measurements": "This method missed its check: for six elements, differences between mean shifts were 0.32 V off, where 0.25 was allowed and predicting no change gives 0.44. That supports a large change's direction, and not its size. The other quantities are unchecked. Measured with Al alone, in other stacks: +40 mV for each 10¹⁴/cm² (Suarez-Segovia et al., IEEE Electron Device Letters), and +0.12 V for 0.56 nm of its oxide (Zheng et al., IEEE Transactions on Electron Devices, 2022). No measured shift was compared for Eu.", "limits": "There is no silicon channel, gate metal or fixed charge, and the layer was put at the interface by hand. The potentials have no explicit long-range electrostatics. PET-MAD's energies favour large dipoles more than r²SCAN's do, so it probably exaggerates differences between layers. The slab's free faces can set its gap. The melt's height is fixed by an assumed volume for each oxide, which the added thickness mostly repeats.", "note": "This is one small glass. Its step scatters from glass to glass by 0.6 to 1.2 V, depending on the layer, so only the mean of many is a prediction. A state's shares are of its weight inside VASP's PAW spheres, and another division would give other shares.", "zero_of_the_shifts": "The blank only adds HfO₂ to HfO₂, which should shift nothing, yet its vacuum step lies 0.26 ± 0.05 V from that of the stack with no layer, for an unknown cause. So the zero of these shifts is unsure by about that much, and those from the blank were mostly more negative than the measured ones. This layer's mean shift is negative from the blank and positive from the stack with no layer, so the calculation doesn't show which way it moves a threshold.", "threshold_shift_of_all_cells_V": {"mean": -0.202, "standard_error": 0.072, "cells": 128, "mean_from_the_stack_with_no_layer": 0.062}, "r2SCAN": {"vacuum_step_hafnia_less_silica_eV": -1.723, "slab_gap_eV": 3.849, "highest_filled_state_shares": {"O": 0.86, "Si": 0.0, "Hf": 0.08, "Eu": 0.06, "Al": 0.0}, "lowest_empty_state_shares": {"O": 0.14, "Si": 0.0, "Hf": 0.86, "Eu": 0.0, "Al": 0.0}, "threshold_shift_V": 0.578, "largest_force_left_eV_per_angstrom": 0.07, "dopants": {"Al": {"effective_coordination_number": 4.42, "oxygen_bond_angstrom": 1.812, "share_of_its_oxygens_on_Si": 0.47, "share_of_its_oxygens_on_Hf": 0.53}, "Eu": {"effective_coordination_number": 5.74, "oxygen_bond_angstrom": 2.346, "share_of_its_oxygens_on_Si": 0.37, "share_of_its_oxygens_on_Hf": 0.63}}, "Si_O_Si_bridges": 43, "oxygens_on_one_Si": 10, "O_O_bonds": 0}, "structure_from_the_learned_potentials": {"cell_angstrom": [10.5, 10.5, 29.0], "elements": "O O O O O O O O O Si O O Si Si O Si Si Si O O O O O O O Si O O O O O Si O O O O O O O O O O Si Si Si O Si O O O Si O O O Si Si O O Si Si Si O Si O Si Si O O Si O Si Si O Hf O O Hf Hf Hf O O Hf Hf O O O O Hf O O O O Hf Hf Hf Hf Hf O O O O Hf Hf O O O Hf O Hf O O O Hf Hf O O Hf O O Hf O Hf O O O Hf Hf O O O O O O Hf O O O O O O O O O O Eu O Al O O O O O O O Eu O Al O Eu Eu Al O Al O", "tags": "01101110110101000101001000100111001000011100110111111101000100000100111121112212122111121122111111222112222212221121222222121221111122122212111111111111111111111111", "positions_angstrom": [[2.528, 2.356, 8.012], [1.929, 8.862, 13.339], [9.306, 0.556, 10.6], [9.384, 2.866, 5.74], [2.754, 2.978, 12.464], [0.448, 1.772, 12.785], [9.567, 1.12, 14.845], [5.701, 1.542, 8.398], [4.739, 2.015, 10.952], [2.45, 8.763, 9.551], [9.777, 0.232, 6.009], [2.411, 8.111, 11.031], [1.121, 2.605, 8.786], [9.527, 2.12, 13.625], [4.651, 5.591, 5.47], [5.046, 5.304, 8.624], [5.757, 1.38, 6.785], [10.252, 9.942, 9.884], [10.267, 6.33, 7.825], [8.282, 1.966, 12.622], [6.161, 8.542, 8.127], [0.676, 4.146, 8.63], [4.894, 8.989, 13.179], [8.3, 8.687, 6.458], [2.06, 7.514, 8.61], [2.782, 2.344, 6.394], [3.348, 0.418, 12.476], [6.246, 7.569, 5.684], [6.214, 5.723, 7.592], [10.412, 8.9, 11.161], [1.36, 9.992, 9.433], [1.126, 8.176, 11.992], [2.756, 3.814, 5.706], [6.211, 10.37, 6.31], [7.233, 2.083, 10.313], [10.495, 1.789, 7.945], [9.468, 9.701, 8.464], [2.093, 6.323, 6.301], [4.251, 1.66, 6.172], [3.992, 9.178, 9.325], [1.327, 2.198, 10.331], [6.058, 8.336, 10.862], [6.706, 8.83, 6.63], [8.045, 3.649, 6.326], [3.445, 9.679, 13.541], [4.754, 2.334, 13.78], [3.29, 5.213, 6.288], [7.405, 8.198, 13.274], [9.561, 3.666, 14.062], [4.79, 6.635, 9.493], [4.03, 1.884, 12.384], [5.525, 4.014, 9.485], [6.939, 10.431, 11.93], [9.358, 6.626, 14.945], [1.117, 7.121, 7.339], [7.948, 1.069, 11.339], [1.428, 1.684, 5.745], [7.371, 4.934, 5.498], [9.78, 4.975, 8.591], [1.2, 2.844, 11.811], [6.162, 5.963, 5.987], [6.855, 2.518, 6.349], [9.676, 9.382, 6.893], [8.59, 4.231, 7.766], [10.389, 1.69, 6.313], [5.292, 8.182, 9.446], [3.717, 4.89, 7.818], [0.492, 8.458, 6.648], [6.331, 8.975, 12.327], [9.364, 5.419, 10.07], [5.769, 2.435, 9.752], [8.1, 6.82, 13.859], [3.466, 9.029, 23.53], [1.766, 1.073, 19.365], [5.006, 0.318, 17.769], [1.762, 4.945, 18.085], [1.717, 2.628, 23.1], [1.717, 7.877, 23.098], [10.231, 4.243, 18.35], [6.968, 6.588, 23.466], [3.47, 0.098, 19.926], [3.466, 5.213, 22.0], [5.217, 7.876, 23.099], [0.183, 9.114, 15.779], [6.855, 5.458, 19.786], [5.076, 5.656, 17.661], [3.458, 7.572, 15.617], [10.47, 10.464, 21.999], [10.436, 7.911, 19.446], [1.714, 5.136, 14.673], [10.464, 3.779, 23.524], [5.215, 9.344, 21.71], [10.377, 9.156, 17.752], [5.046, 1.4, 19.391], [3.67, 4.155, 18.188], [6.987, 9.756, 17.66], [3.25, 3.766, 14.579], [8.438, 5.664, 17.874], [10.468, 6.59, 23.466], [3.468, 1.339, 23.472], [1.717, 4.093, 21.708], [5.226, 6.947, 19.356], [5.144, 6.579, 15.837], [8.719, 9.348, 21.706], [1.719, 1.366, 21.518], [8.72, 6.618, 21.512], [8.717, 2.626, 23.093], [10.468, 9.031, 23.524], [8.937, 1.388, 19.379], [6.964, 3.777, 23.519], [5.213, 1.365, 21.512], [6.968, 1.338, 23.463], [8.536, 7.053, 19.382], [1.72, 6.736, 19.248], [5.217, 6.616, 21.515], [8.965, 0.261, 17.799], [5.215, 2.627, 23.093], [8.716, 4.096, 21.705], [8.722, 1.368, 21.51], [10.466, 5.212, 21.998], [1.719, 6.615, 21.515], [6.967, 10.461, 21.997], [0.016, 0.091, 19.9], [3.467, 3.78, 23.526], [8.526, 8.3, 17.694], [6.966, 5.213, 21.998], [3.467, 10.462, 22.004], [0.316, 2.446, 18.924], [6.839, 8.123, 19.637], [5.6, 8.192, 17.262], [3.595, 5.434, 19.861], [1.421, 7.646, 17.443], [1.72, 9.341, 21.706], [8.718, 7.88, 23.094], [5.66, 3.152, 18.551], [3.466, 6.588, 23.47], [10.467, 1.338, 23.47], [5.214, 4.094, 21.704], [1.57, 2.677, 15.303], [6.967, 9.029, 23.523], [3.222, 2.512, 19.198], [8.393, 5.885, 12.609], [3.997, 3.244, 16.379], [6.992, 0.516, 19.607], [1.059, 0.546, 15.292], [1.603, 0.078, 17.599], [9.876, 5.562, 11.74], [10.396, 5.464, 19.88], [7.04, 6.306, 15.049], [3.447, 7.888, 19.122], [4.527, 5.22, 14.57], [0.537, 4.258, 11.85], [3.245, 10.239, 15.042], [6.886, 0.326, 16.068], [3.497, 9.157, 17.189], [10.028, 4.554, 16.409], [0.439, 3.993, 15.053], [7.197, 4.006, 16.461], [1.171, 7.249, 15.119], [5.982, 2.212, 15.87], [7.065, 4.313, 18.305], [0.477, 6.842, 12.565], [8.407, 5.359, 16.047], [8.425, 3.245, 18.844]]}, "structure_after_r2SCAN": {"cell_angstrom": [10.5, 10.5, 29.0], "elements": "O O O O O O O O O Si O O Si Si O Si Si Si O O O O O O O Si O O O O O Si O O O O O O O O O O Si Si Si O Si O O O Si O O O Si Si O O Si Si Si O Si O Si Si O O Si O Si Si O Hf O O Hf Hf Hf O O Hf Hf O O O O Hf O O O O Hf Hf Hf Hf Hf O O O O Hf Hf O O O Hf O Hf O O O Hf Hf O O Hf O O Hf O Hf O O O Hf Hf O O O O O O Hf O O O O O O O O O O Eu O Al O O O O O O O Eu O Al O Eu Eu Al O Al O", "tags": "01101110110101000101001000100111001000011100110111111101000100000100111121112212122111121122111111222112222212221121222222121221111122122212111111111111111111111111", "positions_angstrom": [[2.528, 2.356, 8.012], [1.882, 8.893, 13.309], [9.28, 0.572, 10.594], [9.384, 2.866, 5.74], [2.708, 2.946, 12.41], [0.362, 1.789, 12.771], [9.441, 1.325, 14.887], [5.701, 1.542, 8.398], [4.703, 1.996, 10.893], [2.443, 8.774, 9.538], [9.777, 0.232, 6.009], [2.399, 8.126, 11.023], [1.121, 2.605, 8.786], [9.438, 2.225, 13.589], [4.651, 5.591, 5.47], [5.046, 5.304, 8.624], [5.757, 1.38, 6.785], [10.238, 9.962, 9.88], [10.267, 6.33, 7.825], [8.213, 2.007, 12.595], [6.161, 8.542, 8.127], [0.676, 4.146, 8.63], [4.866, 8.997, 13.117], [8.3, 8.687, 6.458], [2.06, 7.514, 8.61], [2.782, 2.344, 6.394], [3.288, 0.395, 12.399], [6.246, 7.569, 5.684], [6.214, 5.723, 7.592], [10.393, 8.924, 11.158], [1.349, 9.998, 9.428], [1.103, 8.178, 11.963], [2.756, 3.814, 5.706], [6.211, 10.37, 6.31], [7.224, 2.121, 10.29], [10.495, 1.789, 7.945], [9.468, 9.701, 8.464], [2.093, 6.323, 6.301], [4.251, 1.66, 6.172], [3.985, 9.184, 9.312], [1.286, 2.153, 10.321], [6.065, 8.352, 10.833], [6.706, 8.83, 6.63], [8.045, 3.649, 6.326], [3.423, 9.679, 13.489], [4.719, 2.29, 13.693], [3.29, 5.213, 6.288], [7.386, 8.243, 13.24], [9.545, 3.794, 13.927], [4.78, 6.64, 9.486], [3.98, 1.856, 12.306], [5.515, 4.021, 9.484], [6.896, 10.468, 11.897], [9.305, 6.619, 14.877], [1.117, 7.121, 7.339], [7.916, 1.095, 11.311], [1.428, 1.684, 5.745], [7.371, 4.934, 5.498], [9.78, 4.975, 8.591], [1.154, 2.832, 11.782], [6.162, 5.963, 5.987], [6.855, 2.518, 6.349], [9.676, 9.382, 6.893], [8.59, 4.231, 7.766], [10.389, 1.69, 6.313], [5.283, 8.184, 9.432], [3.717, 4.89, 7.818], [0.492, 8.458, 6.648], [6.312, 9.004, 12.29], [9.344, 5.422, 10.056], [5.756, 2.445, 9.733], [8.06, 6.847, 13.794], [3.428, 8.948, 23.368], [1.728, 1.061, 19.235], [5.063, 0.377, 17.58], [1.731, 4.918, 17.943], [1.679, 2.547, 22.938], [1.68, 7.796, 22.935], [10.187, 4.184, 18.217], [6.931, 6.507, 23.304], [3.443, 0.046, 19.739], [3.428, 5.132, 21.837], [5.179, 7.795, 22.936], [0.075, 9.113, 15.723], [6.817, 5.38, 19.64], [5.026, 5.595, 17.53], [3.472, 7.594, 15.506], [10.433, 10.382, 21.837], [10.413, 7.834, 19.336], [1.732, 5.113, 14.551], [10.427, 3.698, 23.361], [5.178, 9.262, 21.548], [10.346, 9.144, 17.696], [5.019, 1.371, 19.256], [3.633, 4.109, 18.059], [6.985, 9.679, 17.527], [3.247, 3.729, 14.496], [8.405, 5.613, 17.743], [10.43, 6.508, 23.304], [3.43, 1.258, 23.31], [1.68, 4.011, 21.546], [5.211, 6.879, 19.226], [5.12, 6.564, 15.748], [8.681, 9.266, 21.544], [1.681, 1.285, 21.356], [8.682, 6.537, 21.35], [8.679, 2.545, 22.931], [10.43, 8.949, 23.362], [8.897, 1.346, 19.243], [6.926, 3.696, 23.357], [5.176, 1.283, 21.35], [6.93, 1.256, 23.301], [8.511, 6.986, 19.258], [1.693, 6.673, 19.127], [5.179, 6.534, 21.352], [8.901, 0.226, 17.674], [5.177, 2.546, 22.931], [8.678, 4.014, 21.543], [8.685, 1.286, 21.348], [10.429, 5.131, 21.836], [1.682, 6.533, 21.352], [6.929, 10.38, 21.835], [-0.024, 0.029, 19.742], [3.429, 3.699, 23.363], [8.514, 8.256, 17.624], [6.928, 5.131, 21.836], [3.429, 10.381, 21.841], [0.269, 2.408, 18.829], [6.823, 8.032, 19.56], [5.575, 8.118, 17.239], [3.56, 5.346, 19.731], [1.421, 7.681, 17.369], [1.682, 9.26, 21.544], [8.68, 7.798, 22.932], [5.625, 3.115, 18.44], [3.429, 6.506, 23.308], [10.43, 1.257, 23.307], [5.177, 4.013, 21.541], [1.549, 2.685, 15.201], [6.93, 8.947, 23.361], [3.194, 2.459, 19.053], [8.357, 5.939, 12.53], [3.948, 3.191, 16.281], [6.954, 0.469, 19.488], [0.964, 0.524, 15.113], [1.532, 0.084, 17.488], [9.853, 5.559, 11.718], [10.36, 5.388, 19.742], [6.99, 6.302, 14.955], [3.422, 7.797, 19.064], [4.49, 5.2, 14.523], [0.52, 4.256, 11.774], [3.252, 10.27, 14.974], [6.867, 0.057, 15.851], [3.464, 9.173, 17.146], [10.02, 4.539, 16.293], [0.443, 4.01, 14.942], [7.176, 3.944, 16.324], [1.151, 7.232, 15.06], [5.956, 2.039, 15.782], [7.031, 4.254, 18.157], [0.465, 6.832, 12.514], [8.374, 5.3, 15.916], [8.39, 3.188, 18.694]]}, "run_times": ["melt and quench of 2 cells with the learned potential PET-MAD, 64 runs (164 atoms): 2,429 to 6,359 s each on 4 vCPUs (AMD EPYC, Intel Xeon).", "r²SCAN relaxation in VASP, 128 runs (164 atoms): 1,006 to 4,947 s each on 16 vCPUs (AMD EPYC, Intel Xeon).", "HSE06 single point in VASP, 4 runs (164 atoms): 1,212 to 1,855 s each on 16 vCPUs (AMD EPYC)."]}